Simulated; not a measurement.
{"formula": "KBaHI2", "space_group": "P4/nmm", "property": "effective masses", "method": {"name": "r²SCAN+rVV10 without spin–orbit coupling or phonons, as the bare bands' conductivity masses, averaged over each edge's carriers at 300 K", "program": "The DFT code and BoltzTraP2 26.3.1", "known_error": "We have no test on bands as narrow as its holes', whose masses depend strongly on the functional, and whose real carriers often hop as small polarons, while in our tests the electrons' masses of 12 semiconductors were 8% off HSE06's."}, "notes": ["A carrier's mass is the harmonic mean over directions.", "The distance to the next band is the least at one k-point, among the states within 0.1 eV of the edge.", "Spin–orbit coupling on its heavy atoms can change the masses markedly.", "Values are capped at 50 mₑ. A heavier mass is only rough, and the interpolation's noise can make it far too light.", "Coordinates of k are in the reciprocal axes of the conventional cell.", "The remaining notes are on the crystal's structure and ground state.", "The gap in r²SCAN+rVV10 is typically 20 to 30% too narrow, by our tests."], "structure": {"origin_choice": 2, "cell": {"a": 4.796, "c": 14.807}, "sites": [["K", "2c", 0.25, 0.25, 0.397], ["Ba", "2c", 0.25, 0.25, 0.9122], ["H", "2a", 0.75, 0.25, 0], ["I", "2c", 0.25, 0.25, 0.1688], ["I", "2c", 0.25, 0.25, 0.634]], "relaxed_in": "r²SCAN+rVV10", "starting_structure": "a calculated one from the Alexandria database"}, "values": {"electron_mass_mₑ": 0.64, "electron_masses_by_direction_mₑ": {"in the ab plane": 0.43, "along c": "over 50"}, "electron_density_of_states_mass_mₑ": 1.0, "effective_density_of_conduction_states_at_300_K_per_cm3": 2.5e+19, "conduction_bottom_at": "Z", "distance_to_the_next_conduction_band_eV": 0.55, "hole_mass_mₑ": 3.6, "hole_masses_by_direction_mₑ": {"in the ab plane": 3.1, "along c": 5.2}, "hole_density_of_states_mass_mₑ": 7.3, "effective_density_of_valence_states_at_300_K_per_cm3": 5e+20, "valence_top_at": "near k = (0.13, 0, 0.5)", "distance_to_the_next_valence_band_eV": 0.54}, "ground_state": {"method": "r²SCAN+rVV10", "program": "dft", "energy_above_hull_meV_per_atom": 27, "magnetic_order": "none"}, "notes_on_the_results": {"notes": ["Electrons, whose edge lies at Z: 0.43 mₑ in the ab plane and 64 along c, with a harmonic mean of 0.64. Their density-of-states mass, with all bands and valleys, is 1.00 mₑ. At the edge's own wavevector, the next band lies 0.69 eV higher. Among the states within 0.1 eV of the edge, that vertical distance falls to about 0.55 eV."]}, "run_times": {"this_property": ["r²SCAN+rVV10 single point with band energies, 2 runs (10 atoms, 32 k-points): 16 s (bands at 1 k-point) and 25 s (bands at 26 k-points) on 4 vCPUs (Intel Xeon).", "r²SCAN+rVV10 single point with band energies, 5 runs (10 atoms, 32 k-points): from 9 s (bands at 68 k-points) to 24 s (bands at 320 k-points) on 16 vCPUs (Intel Xeon), summing to 76 s.", "BoltzTraP2, band interpolation and Boltzmann transport (10 atoms, 3 bands, 361 irreducible k-points): 6 s on 4 vCPUs (AMD EPYC).", "Together these used 23 vCPU-minutes."]}}